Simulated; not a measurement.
{"formula": "CeScO3", "space_group": "Pnma", "property": "effective masses", "method": {"name": "r²SCAN+U without spin–orbit coupling or phonons, as the bare bands' conductivity masses, averaged over each edge's carriers at 300 K", "program": "The DFT code and BoltzTraP2 26.3.1"}, "notes": ["A carrier's mass is the harmonic mean over directions.", "The distance to the next band is the least at one k-point, among the states within 0.1 eV of the edge.", "The moments are held in their order, which a real crystal may have lost at 300 K. Another order, even of nearly the same energy, can halve or double a heavy mass.", "Values are capped at 50 mₑ. A heavier mass is only rough, and the interpolation's noise can make it far too light.", "These masses can depend strongly on the U, and with the same U two codes differed by a quarter in one of our tests. Real carriers in such a crystal may hop as small polarons, which are left out.", "Coordinates of k are in the reciprocal axes of the conventional cell.", "The remaining notes are on the crystal's structure and ground state.", "In our tests on UO₂, CeO₂ and CeF₃, the gap in r²SCAN+U was about 1 to 3 eV too narrow (against the measured gaps in Chen and Kaltsoyannis, J. Phys. Chem. C 126, 11426, 2022; Lukens et al., Chemical Science, 2023; and Itoh et al., Journal of Luminescence, 2009).", "r²SCAN+U can choose the wrong magnetic order, or give one to a crystal that really has none."], "caution": "Some of these results are doubtful; see the notes after them.", "structure": {"cell": {"a": 5.808, "b": 8.049, "c": 5.626}, "sites": [["Ce", "4c", 0.0527, 0.25, 0.4877], ["Sc", "4a", 0, 0, 0], ["O", "4c", 0.4623, 0.25, 0.6045], ["O", "8d", 0.201, 0.5546, 0.6999]], "relaxed_in": "r²SCAN+U (U = 1 eV on Ce)", "starting_structure": "a calculated one from the Materials Project"}, "values": {"electron_mass_mₑ": 28, "electron_masses_by_direction_mₑ": {"along b": 22, "along c": 25, "along a": 44}, "electron_density_of_states_mass_mₑ": 30, "effective_density_of_conduction_states_at_300_K_per_cm3": 4.1e+21, "conduction_bottom_at": "near k = (0.23, 0.46, 0.37)", "distance_to_the_next_conduction_band_of_its_spin_eV": 0.0, "hole_mass_mₑ": "over 50", "hole_masses_by_direction_mₑ": {"along b": "over 50", "along c": "over 50", "along a": "over 50"}, "hole_density_of_states_mass_mₑ": 35, "effective_density_of_valence_states_at_300_K_per_cm3": 5.2e+21, "valence_top_at": "Γ", "distance_to_the_next_valence_band_of_its_spin_eV": 0.0}, "ground_state": {"method": "r²SCAN+U", "program": "dft", "energy_above_hull_meV_per_atom": 0, "magnetic_order": "antiferromagnetic", "kind_of_order_is_decided_in_this_method": false}, "notes_on_the_results": {"notes": ["Holes, whose edge lies at Γ: 87 mₑ along b, 150 along c and 520 along a, with a harmonic mean of 150. Their density-of-states mass, with all bands and valleys, is 34.9 mₑ. At the edge's own wavevector, the next band of its spin lies 0.06 eV lower. Among the states within 0.1 eV of the edge, that vertical distance falls to zero.", "HSE06 puts the conduction bottom at Γ, so the electrons' masses may differ from these.", "HSE06 puts the valence top at zone-boundary point k = (0.5, 0, 0), so the holes' masses may differ from these.", "The gap of these bands, 1.87 eV, is well under HSE06's, 3.61, so their edges may be other states than the real ones, or have other shapes.", "The conduction band may be cerium's 4f, which r²SCAN misplaces.", "The remaining notes are on the crystal's structure and ground state.", "Learned potentials relaxed some other structures of this formula and put them higher, and DFT didn't calculate them, so one may still be lower.", "The magnetic order is undecided, since the lowest states are too close to rank with confidence.", "The gap depends on the order: in r²SCAN+U and on the same k-points, another state, with a net moment of 0.5 μB per formula unit, has a gap that is 0.16 eV narrower."], "on_the_method": {"known_error": "We have no test on magnets or on bands as narrow as its electrons' and holes', whose masses depend strongly on the functional and the U, and whose real carriers often hop as small polarons."}}, "run_times": {"this_property": ["r²SCAN+U single point with band energies, 5 runs (20 atoms, 150 k-points, spin-polarised): from 75 s (bands at 1 k-point) to 3.1 min (bands at 320 k-points) on 16 vCPUs (AMD EPYC), summing to 11 min.", "BoltzTraP2, band interpolation and Boltzmann transport (20 atoms, 22 bands, 138 irreducible k-points): 9 s on 4 vCPUs (AMD EPYC).", "Together these used 3.0 vCPU-hours."]}}